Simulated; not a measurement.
{"formula": "ZnSnAs2", "space_group": "I-42d", "property": "the elastic constants, and the bulk, shear and Young's moduli", "method": {"name": "small strains, starting from the crystal as relaxed in r²SCAN", "program": "our DFT code", "run_in": "r²SCAN", "as_run": ["Our DFT code strained the relaxed crystal, in r²SCAN."], "in_general": "The cell is strained slightly along each independent direction, its atoms are relaxed, and the elastic constants are read from the stresses, in the ground state's own method and magnetic order. The moduli are Hill's means for a dense polycrystal at 0 K. They say how a perfect crystal gives at first, and nothing of when it yields or breaks. Our DFT code, VASP or ABINIT gives the forces and stresses, and our own scripts fit the constants to them. Outside our DFT code they also relax the atoms, and they correct VASP's stress for its cutoff."}, "notes": ["Our DFT code strained the relaxed crystal, in r²SCAN."], "structure": {"cell": {"a": 5.864, "c": 11.765}, "sites": [["Zn", "4a", 0, 0, 0], ["Sn", "4b", 0, 0, 0.5], ["As", "8d", 0.2268, 0.25, 0.125]], "relaxed_in": "r²SCAN", "starting_structure": "a measured one from the Crystallography Open Database"}, "values": {"bulk_modulus_in_GPa": 62, "shear_modulus_in_GPa": 36, "Young's_modulus_in_GPa": 90}, "notes_on_the_results": {"notes": ["Elastic constants in GPa (atoms relaxed under strains of about 1%, x along a and y in the plane of a and b): C₁₁ = 93.3, C₁₂ = 46.7, C₁₃ = 46.3, C₃₃ = 95.5, C₄₄ = 46.8, C₆₆ = 46.7.", "A polycrystal, by Hill's mean: bulk modulus 62.3 GPa, shear modulus 35.6 GPa, Young's modulus 89.8 GPa, Poisson's ratio 0.26."]}, "run_times": {"this_calculation": ["Our DFT code, r²SCAN relaxation in a fixed cell for the elastic constants, 4 runs (8 atoms, 12×12×12 k-mesh): from 2.8 min (5 steps) to 12 min (6 steps) on 16 vCPUs (Intel Xeon), summing to 28 min."]}}